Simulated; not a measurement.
{"property": "adsorption energy beyond DFT", "adsorbate": "OH", "adsorbate_name": "hydroxyl radical", "adsorbate_formula": "HO", "surface": "bare Pd(111)", "series": ["Adsorption of OHx on bare Pd(111), changing the number of H", "Adsorption of the radicals CH3, NH2, OH and F on bare Pd(111), changing the element", "Adsorption of OH on the close-packed faces of bare metals, changing the metal"], "definition": "The energy of the slab with one adsorbate, less those of the relaxed clean slab and the free adsorbate, so that a negative one means binding. It has no zero-point, thermal or spin–orbit term.", "slab": "The slab was cut from the bulk crystal, with 4 atomic layers. The lowest 2 are held at the bulk's places. Its cell has 64 Pd, and one adsorbate on one side, which is 0.95 per nm².", "structures": "A value beyond DFT is from single points on r²SCAN+rVV10's lattice and structures, and not at its own minimum. The structure with the adsorbate is the lowest found in which it stays whole, from poses that learned potentials proposed. Its O is bonded to 3 Pd of the surface, in a hollow with no atom of the next layer beneath it.", "methods": {"RPA": "Exact exchange and the RPA's correlation on PBEsol's orbitals, with PAW, cutoffs of 570 eV for the orbitals and 200 eV for the response, and the DFT code's own corrections for that cutoff and for the mesh. It takes the whole slab, without spin, in a cell 22 Å high, with a shifted 2×2 mesh, and the free adsorbate in a box, spin-polarised, with 1 unpaired electron. The slab has Fermi–Dirac smearing of 0.1 eV.", "the functionals": "Plane-wave PAW DFT, with a dipole correction and Gaussian smearing of 0.2 eV, extrapolated to none. r²SCAN+rVV10 relaxed the slabs at a cutoff of 570 eV with a shifted 2×2 mesh, and their energies are single points with a shifted 3×3 mesh. rev-vdW-DF2, vdW-DF2 and RPBE each relaxed the lowest structure and its references again, with no search of its own (so a looser form may be lower in it) and with the slab scaled to its own lattice, at 510 eV (570 for vdW-DF2). The free adsorbate is in a box, at Γ with 0.01 eV of smearing. The DFT code's cutoffs are the middle of a smooth edge, and its single points have its search for lower electronic states. The slab's runs have no spin, though r²SCAN+rVV10 would lower the clean one's free energy at this smearing by 0.43 eV by making it magnetic, which is probably an artefact."}, "known_errors": {"beyond DFT": "Against 14 measured energies of H, O, I, CH₃, CO and NO on late transition metals, RPA erred by 0.12 eV (6%) on average, which met our marks; r²SCAN+rVV10 erred by 0.54 eV (27%) in the same cases. In tests of convergence alone, a finer mesh or a higher response cutoff moved the RPA by 0.01 eV (1%) on average.", "the functionals": "Against 21 measured energies of atoms, CH₃, CO and NO on late transition metals, most at a higher coverage than ours, r²SCAN+rVV10 failed our check. It missed them by 0.55 eV on average (23% of their mean), always binding too strongly, and changes between like cases by 0.14 eV (38%). The other methods' errors in the energies were 20% in rev-vdW-DF2, 8% in vdW-DF2 and 8% in RPBE. For CO and NO alone r²SCAN+rVV10's error was 51%, and it put CO on another site on 4 of 5 metals where it is measured on top. Against the RPA on its own structures, on Cu, Ru, Mo and TiN, r²SCAN+rVV10 bound molecules more strongly by 0.42 eV on average (44%, in 38 cases), and atoms and radicals by 0.45 eV (12%, in 17). rev-vdW-DF2 did so by 21% and 13%. In 70 random cases, two searches that were at least as thorough as this one differed by over 0.05 eV in five (by up to 1.2 eV, or about 50%), and in a sixth only one of them found a minimum with the molecule whole. So a lower structure is missed in a few per cent or more. In 25 cases, 1.3 to 2 times the area moved the energy by 0.02 eV on average (1%), and 0.19 at most. On ten metallic faces two more held layers moved CO's and O's energies by 0.06 eV on average (2%), and by 0.13 at most."}, "adsorption_energy_eV": {"RPA": -2.25, "r²SCAN+rVV10": -2.64, "rev-vdW-DF2": -2.64, "vdW-DF2": -2.36, "RPBE": -2.03}, "agreement": "All the methods agree on the sign.", "structure": {"about": "In Å, from the slab's nearest atom, with z along the outward normal.", "cell_ang": [[11.004, 0.0, 0.0], [-5.502, 9.529, 0.0], [0.0, 0.0, 24.0]], "adsorbate": ["O 1.46 -0.84 1.32", "H 1.45 -0.84 2.28"], "nearest_atoms_of_the_slab": ["Pd 0.00 0.00 0.00", "Pd 2.93 0.01 0.01", "Pd 1.46 -2.54 0.01", "Pd 4.23 -2.44 -0.01", "Pd 1.47 2.36 -0.02", "Pd -1.31 -2.45 -0.02", "Pd 2.83 -1.63 -2.26", "Pd 1.46 0.75 -2.26", "Pd 0.08 -1.64 -2.26", "Pd -2.70 -0.05 0.01"]}, "run_times": ["the RPA on PBEsol's orbitals, in the DFT code, 2 runs (64 to 66 atoms): 183 to 192 s each on one H100.", "the RPA on PBEsol's orbitals, for the free adsorbate, in the DFT code (2 atoms): 11 s on one H200."]}